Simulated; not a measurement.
{"formula": "NaTl3Pu2Se6", "space_group": "C2/m", "property": "refractive index and optical absorption", "method": {"name": "r²SCAN+rVV10 by independent particles, moved to HSE06's gap, without excitons, local fields, phonons or spin–orbit coupling", "program": "dft", "known_error": "We have no test on magnets, and in our tests on 54 other crystals with direct gaps over 1.2 eV, it missed the refractive index measured below the gap by 3% on average."}, "notes": ["Spin–orbit coupling, which is left out, splits a partly filled f shell, and may change the gap and this spectrum markedly.", "The onsets share the error of HSE06's gap. We have no test on such magnets, and in our tests on four magnetic dioxides of actinides HSE06 missed the measured gap by 0.3 eV on average.", "The remaining notes are on the crystal's structure and ground state.", "A partly filled 5f shell has several states in r²SCAN, and a calculation can end in one that is up to 0.1 eV per atom above the lowest, with another gap and another ranking of the magnetic orders.", "r²SCAN puts the filled 5f levels of plutonium too high and the empty ones too low, so the real gap may be much wider than r²SCAN's.", "r²SCAN+rVV10 can choose the wrong magnetic order, or give one to a crystal that really has none."], "caution": "Some of these results are doubtful; see the notes after them.", "structure": {"cell": {"a": 7.29, "b": 12.547, "c": 7.914, "beta": 107.41}, "sites": [["Na", "2a", 0, 0, 0], ["Tl", "2d", 0, 0.5, 0.5], ["Tl", "4h", 0, 0.1579, 0.5], ["Pu", "4g", 0, 0.3318, 0], ["Se", "4i", 0.2873, 0, 0.7995], ["Se", "8j", 0.2494, 0.1783, 0.2138]], "relaxed_in": "r²SCAN+rVV10", "starting_structure": "a calculated one from the Alexandria database"}, "values": {"refractive_index_at_long_wavelengths": 3.14, "electronic_permittivity": 9.83, "refractive_index_at_589_nm": 2.76, "refractive_index_at_589_nm_by_polarisation": {"at 36° from b": 2.46, "at 42° from c": 2.79, "at 39° from a": 3.0}, "birefringence_at_long_wavelengths": 0.224, "birefringence_at_589_nm": 0.539, "abbe_number": null, "onset_of_direct_absorption_at_1_per_μm_eV": 0.96, "onset_above_band_gap_eV": 0.14, "onset_of_direct_absorption_at_10_per_μm_eV": 1.4, "direct_absorption_at_589_nm_per_μm": 21, "efficiency_of_an_ideal_solar_cell_0.5_μm_thick_by_direct_absorption_percent": 24.5}, "ground_state": {"method": "r²SCAN+rVV10", "program": "dft", "energy_above_hull_meV_per_atom": 7, "magnetic_order": "antiferromagnetic"}, "notes_on_the_results": {"notes": ["Every transition is moved up by 0.46 eV, which makes the least direct gap 0.81 eV, as in HSE06. That is also its band gap.", "The transition across r²SCAN+rVV10's least direct gap is forbidden or nearly so: its Kane energy 2|p|²/m is under 0.01 eV. The first transition at that point whose mean Kane energy is 1 eV or more lies 3.05 eV higher.", "Some polarisation reaches 1 per μm at 0.87 eV, and at 1.07 eV all of them do, a spread of 0.20 eV. The first polarisation lies at 4° from a and the last at 23° from c, 73° apart.", "Up to 8 eV, the mean ε₂, smoothed by 0.1 eV, has peaks of 6.7 at 1.8 eV and 12 at 5.3 eV.", "Light of 589 nm lies above the direct gap, so the index there is the real part of a complex one, which we haven't tested and which can change fast with the wavelength. The mean index doesn't rise from 656 nm to 486, where it is 3.01 and 2.72, so it has no Abbe number.", "Sunlight (AM1.5G) offers 53.6 mA/cm² above the band gap of 0.81 eV, of which a film 500 nm thick on a mirror, with no reflection at its front, absorbs 50.3. With only the radiative loss of a perfect absorber with that gap, a film's efficiency would be 24.5%. That is as uncertain as the absorption near the edge.", "The shift exceeds the gap that it corrects, so the strength of the absorption near the edge is uncertain. Where that absorption is strong, the index is uncertain too, even at long wavelengths. In a magnet one shift for all transitions is crude, and those within an ion's own shell, which colour many such crystals, are missing. Its magnetic order, with its orbitals, has less symmetry than the given structure, and so adds to any difference between polarisations. Domains, or warmth, would average that part out. With Tl and Pu, spin–orbit coupling could lower the edge by anything from almost nothing to about 1.2 eV, and no value from this spectrum is corrected for that. If p, d or f levels of Tl and Pu form a band edge, spin–orbit coupling mixes them, which can brighten a weak or forbidden transition, though not one that parity forbids, and can shrink the spread between polarisations. r²SCAN+rVV10 misplaces the f levels of Pu, so the transitions from or to them are unreliable.", "The remaining notes are on the crystal's structure and ground state.", "The ground state's moments on plutonium are the spins alone, without the orbital moments that spin–orbit coupling brings. The real moments on plutonium, and their order, may be quite different, or they may vanish.", "In its magnetic order, a distortion strains the crystal by up to 1.0% and shifts atoms by up to 0.01 Å, which is averaged out in the structure that is given.", "The ground state's band edges weren't searched for again with spin–orbit coupling, so its gap with that may be too wide."]}, "run_times": {"this_property": ["HSE06 single point with band energies (24 atoms, 18 k-points, bands at 7 k-points, spin-polarised): 1.8 h on 32 vCPUs (Intel Xeon).", "PBEsol+U single point, 2 runs (24 atoms, 4 k-points, spin-polarised): 37 s to 9.2 min each on 4 vCPUs (Intel Xeon).", "PBEsol+U search for the lowest filling of the orbitals (24 atoms, 4 k-points, spin-polarised, light settings): 14 min on 4 vCPUs (Intel Xeon).", "HSE06 single point with band energies, with its SCF unconverged, 2 runs (24 atoms, 18 k-points, bands at 7 k-points, spin-polarised): 8.9 to 19 min each on 32 vCPUs (Intel Xeon).", "r²SCAN+rVV10 single point with independent-particle optics, 2 runs (24 atoms, 75 k-points, spin-polarised): 24 min (1 k-point for the optics, 79 empty bands) and 59 min (170 empty bands, k·p interpolation between the k-points) on 16 vCPUs.", "Together these used 95 vCPU-hours."]}}